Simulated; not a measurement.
{"formula": "TiFeGe", "space_group": "Amm2", "property": "magnetic ground state among collinear orders", "method": {"name": "r²SCAN", "program": "dft", "known_error": "On metals of V to Ni other than oxides and halides in our tests, it told rightly whether a magnet has a net moment or is an antiferromagnet in 82 of 96, made strong magnets' net moments 14% too large on average, and gave moments to 13 of 22 that have no magnetic order. Its competing phases and elements may have used any of our builds. Put on one zero, their energies agreed within 0.13 meV per atom in nine of ten, but about one magnetic run in fifty ended in another state."}, "notes": ["The moments are spins alone, and a site's is that within a sphere whose radius is about 0.4 of its atom's shortest bond.", "A label such as Ti1 counts that element's sites, in the structure's order.", "r²SCAN puts the magnetic metals Cr, Fe and Co too low in energy beside many of their compounds, so one that has been made can seem unstable, most of all where that element is among its competing phases.", "Plain r²SCAN's moments in the antiferromagnetic metals that we tested were about right where the measured ones are large, but 1 to 2 μB too high where those are about 2 μB or less. Plain r²SCAN also gives moments, small or large, to many metals that have no magnetic order."], "caution": "Some of these results are doubtful; see the notes after them.", "structure": {"cell": {"a": 3.417, "b": 11.39, "c": 6.512}, "sites": [["Ti", "2a", 0, 0, 0], ["Ti", "4d", 0, 0.2035, 0.388], ["Fe", "2b", 0.5, 0, 0.3338], ["Fe", "4e", 0.5, 0.1287, 0.7165], ["Ge", "2a", 0, 0, 0.5918], ["Ge", "4e", 0.5, 0.1664, 0.0901]], "relaxed_in": "r²SCAN", "starting_structure": "a calculated one from the Materials Project"}, "values": {"magnetic_order": "antiferromagnetic", "kind_of_order_is_decided_in_this_method": true, "net_moment_μB_per_formula_unit": 0.0, "site_moments_μB": {"Ti1": [0.03, -0.03], "Ti2": [0.08, -0.08], "Fe1": [2.17, -2.17], "Fe2": [2.29, -2.29]}, "list_of_orders": [{"order": "the ground state's order (spins opposed in all of the Fe1–Fe2 pairs at 2.89 Å, none of the Fe1–Fe1 pairs at 3.42 Å and all of the Fe2–Fe2 pairs at 4.27 Å)", "energy_meV_per_magnetic_atom": -96}, {"order": "spins opposed in all of the Fe1–Fe2 pairs at 2.89 Å, none of the Fe1–Fe1 pairs at 3.42 Å and none of the Fe2–Fe2 pairs at 4.27 Å", "energy_meV_per_magnetic_atom": -86}, {"order": "spins opposed in none of the Fe1–Fe2 pairs at 2.89 Å, none of the Fe1–Fe1 pairs at 3.42 Å and all of the Fe2–Fe2 pairs at 4.27 Å", "energy_meV_per_magnetic_atom": -62}, {"order": "parallel spins", "energy_meV_per_magnetic_atom": 0}]}, "ground_state": {"method": "r²SCAN", "program": "dft", "energy_above_hull_meV_per_atom": 17}, "notes_on_the_results": {"notes": ["By their coarse meshes of k-points, the list's energies can be several meV off.", "The crystal's structure is within 0.1 Å of space group P-62m.", "The crystal's relaxation began in space group Ima2 with 18 atoms in the primitive cell, and ended within 0.03 Å of the higher symmetry of space group Amm2.", "The crystal lies 17 meV per atom above another structure of this formula, one from our own calculations in space group Pnma.", "Spins are opposed in all of the Fe1–Fe2 pairs at 2.89 Å and in none of the Fe2–Fe2 pairs at 2.93 Å. The spins form alternating (101) layers, 1.5 Å apart.", "This is the lowest state found from 29 collinear starts. The list's distances and energies, per Fe, are from rougher runs with fewer k-points, on one structure close to the final one. With the two compared states relaxed and with the full k-points, this state lies 79 meV per Fe below the state whose large Fe spins are parallel. The list leaves out further states, from −37 up."]}}